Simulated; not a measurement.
{"formula": "BaAu2Bi2", "space_group": "P2_1/m", "property": "Mössbauer parameters", "of": {"nucleus": "197Au"}, "method": {"name": "r²SCAN+rVV10", "program": "dft", "known_error": "Those of linear gold(I) were 11 to 38% too small, and those of square-planar gold(III) up to 1.9 mm/s off, most of all where the measured one is near zero."}, "notes": ["Spin–orbit coupling is left out, which can move the gradients at and beside Au and Bi. In our tests it moved some heavy elements' by next to nothing, and Bi's in Bi₂Se₃ by over half.", "The line was fitted to shifts from −1.47 to +2.45 mm/s, so one outside that range may be further off."], "structure": {"cell": {"a": 5.071, "b": 4.848, "c": 11.528, "beta": 91.59}, "sites": [["Ba", "2e", 0.2229, 0.25, 0.2438], ["Au", "2e", 0.2481, 0.25, 0.6383], ["Au", "2e", 0.8325, 0.25, 0.0027], ["Bi", "2e", 0.3237, 0.25, 0.8787], ["Bi", "2e", 0.7459, 0.25, 0.5023]], "relaxed_in": "r²SCAN+rVV10", "starting_structure": "a calculated one, made by putting other elements into a structure from the Materials Project or the Crystallography Open Database and relaxing it with the learned potential PET-OMat"}, "values": {"sites": {"Au1": {"isomer_shift_mm_per_s": null, "quadrupole_splitting_mm_per_s": -0.9, "Vzz_1e21_V_per_m2": -7.98, "asymmetry": 0.61, "Vzz_axis": "towards a neighbouring Bi"}, "Au2": {"isomer_shift_mm_per_s": null, "quadrupole_splitting_mm_per_s": 0.93, "Vzz_1e21_V_per_m2": 8.66, "asymmetry": 0.24, "Vzz_axis": "at 71° to its shortest bond (to Bi)"}}}, "ground_state": {"method": "r²SCAN+rVV10", "program": "dft", "energy_above_hull_meV_per_atom": 0, "magnetic_order": "none"}, "notes_on_the_results": {"notes": ["The parameters are for atoms at rest. Velocities are for the γ ray of 77.3 keV. The splitting has the sign of eQVzz, for the ground level's tabulated quadrupole moment Q of +547 mb (Stone, IAEA, INDC(NDS)-0833, 2021). A site's number counts its element's sites in the structure's order.", "At Au1 the isomer shift comes out as +2.79 mm/s.", "At Au2 the isomer shift comes out as +1.72 mm/s.", "By Löwdin's projections in the DFT code, Au1's d orbitals hold 9.68 electrons, and dxy + dx²−y² − (dxz + dyz)/2 − dz² is +0.01, with z along the axis of Vzz; Au2's d orbitals hold 9.71 electrons, and dxy + dx²−y² − (dxz + dyz)/2 − dz² is −0.02, with z along the axis of Vzz. These counts move charge from anions to cations, so they compare only between sites with like neighbours, and to about 0.03 electron. A positive imbalance makes Vzz more positive, but uneven p orbitals, which aren't counted, often outweigh it.", "The isomer shift is against a source in Pt, from the density at the nucleus by a straight line that is fitted to the measured shifts of 12 sites. It misses those by nearly a fifth of their range, so the shift isn't given as a value."]}, "run_times": {"this_property": ["r²SCAN+rVV10 single point with electric field gradients (10 atoms, 1,408 k-points): 1.7 min on 16 vCPUs (Intel Xeon).", "r²SCAN+rVV10 single point with electric field gradients on a coarser k-mesh as a check (10 atoms, 648 k-points): 2.0 min on 4 vCPUs (Intel Xeon).", "r²SCAN+rVV10 single point (10 atoms, 294 k-points): 22 s on 16 vCPUs (AMD EPYC).", "Together these used 42 vCPU-minutes."]}}